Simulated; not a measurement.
{"formula": "KBi2CuS4", "space_group": "Cmc2_1", "property": "point defect", "of": {"defect": "F on S's site", "site": ["S", "4a", 0, 0.4289, 0.0065]}, "method": {"name": "HSE06 supercell at one k-point, with the atoms held where r²SCAN left them after a search in PBEsol, and corrected for its size", "program": "VASP 6.6.1, with our DFT code for the band gap and the permittivities, and pydefect 0.10.1 for the correction"}, "notes": ["Only the nearest neighbours are listed, so longer bonds may be left out.", "The remaining notes are on the crystal's structure and ground state.", "The ground state's two gaps alone don't show whether spin–orbit coupling has inverted the bands.", "r²SCAN puts Cu's and Ag's filled d levels too high, so such a compound's gap is typically 0.6 to 1.1 eV too narrow, and can close.", "With spin–orbit coupling a gap in r²SCAN is usually too narrow, unless the bands are inverted, so it needn't be nearer the real one than the gap without."], "caution": "Some of these results are doubtful; see the notes after them.", "values": {"host_band_gap_eV": 1.5, "stable_charges": [1, -3], "transition_levels": [{"charges": "+1/-3", "above_valence_band_eV": 1.32, "below_conduction_band_eV": 0.18}]}, "structure": {"cell": {"a": 4.022, "b": 13.821, "c": 14.33}, "sites": [["K", "4a", 0, 0.1112, 0], ["Bi", "4a", 0, 0.3493, 0.2098], ["Bi", "4a", 0, 0.3817, 0.827], ["Cu", "4a", 0, 0.1486, 0.5262], ["S", "4a", 0, 0.0158, 0.78], ["S", "4a", 0, 0.2546, 0.373], ["S", "4a", 0, 0.2671, 0.6431], ["S", "4a", 0, 0.4289, 0.0065]], "relaxed_in": "r²SCAN", "starting_structure": "a measured one from the Crystallography Open Database"}, "ground_state": {"method": "r²SCAN", "program": "our DFT code", "energy_above_hull_meV_per_atom": 1, "magnetic_order": "none"}, "notes_on_the_results": {"notes": ["Charges from +1 to −3 were calculated, in a supercell of 80 atoms whose images lie 12.2 Å apart. There, at one mean-value k-point, away from Γ, VASP relaxed 22 defect structures with PBEsol, and then, with r²SCAN, the best at each charge that the defect held. A relaxation stops, often at its first step in the second functional, once it is predicted to gain under 4 meV more in the first or 8 meV in the second, and that gain is counted. One that runs out of steps may have up to 50 meV left. The size correction (after Kumagai and Oba) uses a static permittivity of 30 to over 200 by axis. Of three sites it is on the one that is lowest at a charge of +1, by 0.04 and 0.12 eV in PBEsol. Its other charges were started only there, and on another site its levels may differ. Of the four sites that S has, only three were calculated.", "VASP then ran HSE06 on six of the defect's structures and on the perfect cell, with the atoms held. Those are the states that were stable in r²SCAN or might become so, and the hybrid hasn't tested any other charge. The valence-band top is the perfect cell's highest level, moved by r²SCAN's step from its k-point to the true top, and the gap of 1.5 eV is HSE06's by our DFT code. These values leave out spin–orbit coupling, which narrows the ground state's gap by 0.58 eV.", "As the Fermi level rises through the gap, the defect's charge goes from +1 to −3. (+1/−3) lies 1.32 eV above the valence-band top and 0.18 eV below the conduction-band bottom. It takes more than one electron at once (negative U), and there the charge 0 lies 0.18 eV higher by a hydrogen-like estimate, −1 lies 0.14 eV higher and −2 lies 0.18 eV higher.", "Counting from the valence-band top, the study from r²SCAN's energies, in the same gap, has (+1/−3) at 1.31 eV.", "At a charge of +1, it has 1 Bi at 2.22 Å and 2 K at 2.73 Å, where S had 2 Cu at 2.30 Å, 2 Bi at 2.65 to 3.11 Å and 2 K at 3.23 Å (of which 1 Bi is now 3.83 Å away and 2 Cu are now 3.36 to 3.42 Å away), and lies 0.7 Å off the site, and 2 Cu atoms have moved 0.8 Å away from the defect's site. At a charge of −3, it has 2 Bi at 2.30 to 2.82 Å and 2 K at 2.49 to 2.56 Å, where S had 2 Cu at 2.30 Å, 2 Bi at 2.65 to 3.11 Å and 2 K at 3.23 Å (of which 2 Cu are now 3.42 to 3.60 Å away), and lies 1.5 Å off the site, and 2 Bi atoms have moved 1.2 to 1.3 Å towards the defect's site.", "That near the conduction-band bottom, and at so high a charge, (+1/−3) may not lie in the gap at all, given the error of the correction for the cell's size."], "on_the_method": {"known_error": "Twenty donors' levels were 0.13 eV from measured ones on average, but the eight deeper than 0.1 eV were 0.3 off and the worst 1.2."}}, "run_times": {"this_property": ["Our DFT code, r²SCAN single point (16 atoms, 24 k-points): 19 s on 4 vCPUs (AMD EPYC).", "Our DFT code, HSE06 single point (16 atoms, 40 k-points): 87 s on 32 vCPUs (AMD EPYC).", "Our DFT code, r²SCAN single point with band energies (16 atoms, 54 k-points, bands at 4 k-points): 24 s on 4 vCPUs (AMD EPYC).", "Our DFT code, r²SCAN DFPT Γ-point phonons, permittivity and Born charges with their ground state (16 atoms, 80 k-points, 363-point k-mesh for the density and further k-points of its own for the field's response): 12 s on one H100 GPU.", "Our DFT code, r²SCAN DFPT Γ-point phonons with their ground state (16 atoms, 240 k-points): 2.5 min on 16 vCPUs (AMD EPYC).", "pydefect, finite-size charge corrections, 33 runs: 2 to 3 s each on 4 vCPUs, summing to 83 s.", "Its runs, timed or not, include those on the perfect crystal, and the semilocal search for the defect's structures."]}}